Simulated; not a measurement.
{"formula": "Na3Tb2SbTe6", "space_group": "C2/m", "property": "effective masses", "method": {"name": "r²SCAN+rVV10 without spin–orbit coupling or phonons, as the bare bands' conductivity masses, averaged over each edge's carriers at 300 K", "program": "Our DFT code and BoltzTraP2 26.3.1", "known_error": "We have no test with 4f electrons in the core, and in our tests against HSE06 with spin–orbit coupling, r²SCAN's mean masses were 8% off for the electrons of 12 semiconductors and 13% off for the holes of nine, which were mostly too light."}, "notes": ["A carrier's mass is the harmonic mean over directions.", "The distance to the next band is the least at one k-point, among the states within 0.1 eV of the edge.", "Spin–orbit coupling on its heavy atoms can change the masses markedly.", "Real 4f levels, which are left out, can lie within the gap, and then take the place of a band edge.", "Coordinates of k are in the reciprocal axes of the conventional cell.", "The remaining notes are on the crystal's structure and ground state.", "Tb is calculated as trivalent, with its 4f electrons held in the core, so their moment and levels are left out. Its PAW file is pslibrary's, regenerated with an added f projector that was set by agreement with VASP.", "The gap in r²SCAN+rVV10 is typically 20 to 30% too narrow, by our tests.", "With spin–orbit coupling a gap in r²SCAN+rVV10 is usually too narrow, so it needn't be nearer the real one than the gap without.", "The ground state's values with spin–orbit coupling are our DFT code's without it, plus the changes that VASP finds in r²SCAN, since our DFT code can't add it with our PAW files that hold 4f electrons in the core."], "caution": "The crystal's structure or ground state is in some doubt; see the notes after the results.", "values": {"electron_mass_mₑ": 1.0, "electron_masses_by_direction_mₑ": {"at 2° from the normal to the ab plane": 0.74, "at 2° from a": 1.0, "along b": 1.6}, "electron_density_of_states_mass_mₑ": 2.2, "effective_density_of_conduction_states_at_300_K_per_cm3": 8.4e+19, "conduction_bottom_at": "zone-boundary point k = (0, 1, 0)", "distance_to_the_next_conduction_band_eV": 0.04, "hole_mass_mₑ": 0.98, "hole_masses_by_direction_mₑ": {"at 7° from a": 0.61, "along b": 0.92, "at 7° from the normal to the ab plane": 3.1}, "hole_density_of_states_mass_mₑ": 3.3, "effective_density_of_valence_states_at_300_K_per_cm3": 1.5e+20, "valence_top_at": "near k = (0.2, 0.23, 0.14)", "distance_to_the_next_valence_band_eV": 0.13}, "structure": {"cell": {"a": 7.641, "b": 13.233, "c": 7.834, "beta": 108.94}, "sites": [["Na", "2a", 0, 0, 0], ["Na", "4g", 0, 0.336, 0], ["Tb", "4h", 0, 0.167, 0.5], ["Sb", "2d", 0, 0.5, 0.5], ["Te", "4i", 0.2467, 0, 0.7334], ["Te", "8j", 0.2437, 0.3347, 0.7352]], "relaxed_in": "r²SCAN+rVV10", "starting_structure": "a calculated one from the Alexandria database"}, "ground_state": {"method": "r²SCAN+rVV10", "program": "our DFT code", "energy_above_hull_meV_per_atom": 5, "magnetic_order_without_4f_moments": "none"}, "notes_on_the_results": {"notes": ["The remaining notes are on the crystal's structure and ground state.", "The ground state's band edges weren't searched for again with spin–orbit coupling, so its gap with that may be too wide."]}, "run_times": {"this_property": ["Our DFT code, r²SCAN+rVV10 single point with band energies, 6 runs (12 atoms, 3×3×3 k-mesh): from 9 s (bands at 76 k-points) to 39 s (bands at 52 k-points) on 16 vCPUs (Intel Xeon), summing to 2.6 min.", "Our DFT code, r²SCAN+rVV10 single point with band energies (12 atoms, 3×3×3 k-mesh, bands at 1 k-point): 12 s on 4 vCPUs (Intel Xeon).", "BoltzTraP2, band interpolation and Boltzmann transport (12 atoms, 7 bands, 623 irreducible k-points): 25 s on 4 vCPUs (AMD EPYC).", "Together these used 45 vCPU-minutes."]}}